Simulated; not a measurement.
{"title": "Br• breaking the last Si–Ge back bond of (*Ge)SiBr₃, from the Si side, on Ge(111), with one H on each top Ge atom", "sort": "a radical's attack on the last back bond", "process": "chemical etching, by neutral molecules or atoms in a vacuum, with no ions, light or solvent", "equation": "(*Ge)SiBr₃ + Br(g) → *Ge• + SiBr₄(g)", "notation": "A star marks an atom that is bound to the rest of the solid, a dot a dangling bond, and (g) one molecule or atom in the gas.", "surface": "Ge(111), with one H on each top Ge atom. In place of one H, a further Si atom with Br, Br and Br was bound to the surface.", "molecules": ["Br, bromine atom"], "series": [{"series": "A radical breaks one of a surface atom's bonds (the surface: Ge(111), with one H on each top Ge atom; the site: 1; the bond: to *Ge (a back bond); the atom's end groups: Br₃; the atom's bonds to the solid: 1; the atom that the radical attacks: the reacting one; the added atom: Si)", "what_changes": "the etchant", "here": "Br"}, {"series": "A radical breaks one of a surface atom's bonds (the etchant: X; the surface: Ge(111), with one H on each top Ge atom; the site: 1; the bond: to *Ge (a back bond); the atom's end groups: X₃; the atom's bonds to the solid: 1; the atom that the radical attacks: the reacting one; the added atom: Si)", "what_changes": "the halogen X", "here": "Br"}], "method": {"slab": "The slab was cut from the bulk crystal, with 3 bilayers and an H-capped back. The lowest bilayer and its H are held. For this record DFT relaxed all but the 27 held atoms of the slab's 75 (Ge₅₄SiH₁₇Br₃), in a periodic cell of 12.00 by 12.00 Å at 120° (1.25 nm²) that is 27.5 Å high.", "dft": "Plane-wave PAW DFT, with a cutoff of 510 eV (around which the plane waves fade out), a 2×2 mesh of k-points shifted from Γ by 0.5 and 0.5 of a step, Gaussian smearing of 0.01 eV and a dipole correction. Each gas is one molecule in a box, at the same cutoff. Structures were converged on r²SCAN+rVV10's own forces, to 0.03 eV/Å unless a doubt says otherwise, by our optimiser, in which a learned potential only chooses the next point. Each energy is then a single point with a search for lower electronic states, magnetic ones included. The values in HSE06-D3(BJ), rev-vdW-DF2 and RPBE are such single points on r²SCAN+rVV10's structures, and not those methods' own minima or saddles. RPBE has no dispersion term, so can put a state that dispersion binds, as it does a large adsorbed molecule, far too high.", "search": "Paths were searched with the potential PET-MAD (PET-MAD-S 1.6, learned from r²SCAN without spin), with D3(BJ) added. From 1 choice of reacting atoms it relaxed 95 poses with the bonds half made, tried to climb from 1 of them to saddles, and drove the bonds from 10 other starts, and found 11 paths, repeats included. 2 of the lowest paths were then tried in DFT. The record gives one that runs downhill from the gas if there is one, and otherwise the lowest, preferring those without side reactions. Each saddle has a negative curvature in DFT, and was followed down on both sides. A lower path, or another reaction altogether, may exist. Any barrier between the gas and the path's start wasn't searched for in DFT. Beside those counts, a second search from 22 new starts, with another learned potential, offered DFT one further path. The path that is given came from it. Paths that begin after some other reaction were refused. The lowest product was also sought by a second search, from new starts. In a further try DFT led the etchant to the bond along 5 open lines, which PET-MAD had helped to choose. On a line, one of the etchant's atoms was held near points 0.2 Å apart while the rest relaxed roughly, and was then let go. Saddles were sought freely from the humps of any line that ended as asked. Of 5 starts, 5 gave the step's new bonds with no other change, and none took the etchant to another atom or bond. That gave no sound path that is over 0.1 eV lower.", "clusters": "A value “on a cluster” is the slab's in HSE06-D3(BJ), plus the named method's less HSE06-D3(BJ)'s on H9Br4Ge4Si, which is cut from each structure around the reacting atoms, with H on its 9 cut bonds. A gas is its own cluster. Those runs are the DFT code's, all-electron and scalar-relativistic, with the functionals in x2c-TZVPPall with added diffuse functions, and with no counterpoise correction. Whatever the cluster leaves out, such as most of a molecule's binding by dispersion, stays the hybrid's. The lowest product has a cluster of its own, around its reacting atoms and any other changed bonds, which is cut from the surface before the step too. No test of that cut is given.", "zero_point_terms": "They are harmonic, from the vibrations of 9 atoms at and around the reacting bonds, with all the others held.", "warnings": "The optimiser's points go through the program's interface for dynamics, which can warn of a trajectory's energy whenever the search jumps to an unrelated structure. A real change of electronic state at a given structure shows against its single point, and is then listed as a doubt."}, "known_errors": ["For five abstractions of H from silanes and germane by H or Br atoms in the gas, whose measured activation energies are 0.03 to 0.22 eV, r²SCAN+rVV10 and HSE06-D3(BJ) gave no barrier, and CCSD(T) on r²SCAN+rVV10's paths was 67% too low, so all missed our mark. The highest step of one atom's removal didn't predict the measured activation energies of eight whole etches of Si and SiO₂, and missed our mark. Three of those, all by halogens or their atoms, had a stage for which no path to a stable product was found, and the other five were off by 0.8 eV on average (about 80%).", "In a random 44 steps with a whole barrier, a harder search from another seed moved that by a mean 0.04 eV (3%), and lowered no highest saddle by over 0.05 eV, but in two it found only a barrier 0.3 or 0.5 eV (5 or 48%) higher. Of eight with a partial or stray path, it lowered one by 1.05 eV (75% of those barriers' mean). Of 11 with no barrier, it gave a saddle in one. ", "Energies are electronic ones, extrapolated to no smearing, with no zero-point, thermal or entropy terms and no spin–orbit coupling. They hold for this slab and coverage, and the slab's size wasn't varied for this case.", "A radical's barrier depends on the side from which it comes, and even a harder search can miss the best side. "], "doubts": ["Semilocal DFT spreads an unpaired electron too widely, which usually lowers a radical's barriers, and can remove them.", "Spin–orbit coupling is left out. It lowers a free halogen atom more than a bound one, so energies from the gas are too low, slightly for Cl and most for I.", "Some of these results are doubtful; see the notes after them."], "reacting_bonds": {"mechanism_searched": "The radical binds to the reacting Si atom, and the bond parts. An attack on the bond's other atom is another step.", "site_and_mechanism": "directly", "bonds_to_form": ["Si72–Br76"], "bonds_to_break": ["Si72–Ge46"]}, "outcome": "One saddle was found on the path. The step's largest rise is from the path's end to the products apart.", "values": [{"quantity": "barrier", "definition": "The energy of the saddle less that of the path's start.", "eV": {"r²SCAN+rVV10": 0.16, "HSE06-D3(BJ)": 0.3, "rev-vdW-DF2": 0.08, "RPBE": 0.24, "ωB97M-V on a cluster": null}, "agreement": "The slab's 3 methods with dispersion span 0.22 eV, or 137% of r²SCAN+rVV10's value.", "zero_point_term_to_add_eV": {"r²SCAN+rVV10": 0.0}}, {"quantity": "saddle's energy from the gas", "definition": "The energy of the saddle less that of the reactants apart. It's negative where the saddle lies below the gas's level.", "eV": {"r²SCAN+rVV10": -0.22, "HSE06-D3(BJ)": 0.02, "rev-vdW-DF2": -0.39, "RPBE": -0.01, "ωB97M-V on a cluster": null}, "agreement": "The slab's 3 methods with dispersion lie on both sides of zero, and span 0.41 eV, or 186% of r²SCAN+rVV10's value.", "zero_point_term_to_add_eV": {"r²SCAN+rVV10": 0.0}}, {"quantity": "reverse barrier", "definition": "The energy of the saddle less that of the path's end.", "eV": {"r²SCAN+rVV10": 1.1, "HSE06-D3(BJ)": 0.99, "rev-vdW-DF2": 1.27, "RPBE": 1.74, "ωB97M-V on a cluster": null}, "agreement": "The slab's 3 methods with dispersion span 0.28 eV, or 25% of r²SCAN+rVV10's value.", "zero_point_term_to_add_eV": {"r²SCAN+rVV10": -0.01}}, {"quantity": "largest rise", "definition": "Each method's own largest rise from one state to a later one, between the reactants and the products, among the states that it calculated. In r²SCAN+rVV10 it's from the path's end to the products apart.", "eV": {"r²SCAN+rVV10": 0.32, "HSE06-D3(BJ)": 0.56, "rev-vdW-DF2": 0.31, "RPBE": 0.24, "ωB97M-V on a cluster": null}, "agreement": "The slab's 3 methods with dispersion span 0.25 eV, or 78% of r²SCAN+rVV10's value.", "zero_point_term_to_add_eV": {"r²SCAN+rVV10": 0.0}}, {"quantity": "adsorption energy", "definition": "The energy of the path's start less that of the reactants apart. It's negative where the gas binds, before it reacts. Only places near the reacting sites were searched.", "eV": {"r²SCAN+rVV10": -0.38, "HSE06-D3(BJ)": -0.27, "rev-vdW-DF2": -0.47, "RPBE": -0.24, "ωB97M-V on a cluster": -0.2}, "agreement": "The slab's 3 methods with dispersion agree on the sign, and span 0.20 eV, or 53% of r²SCAN+rVV10's value. RPBE, without dispersion, has the same sign as r²SCAN+rVV10.", "zero_point_term_to_add_eV": {"r²SCAN+rVV10": 0.01}}, {"quantity": "reaction energy", "definition": "The energy of the products apart less that of the reactants apart. It's negative where the step releases energy. The surface after was relaxed from this path's end, and may not be in its lowest form.", "eV": {"r²SCAN+rVV10": -1.0, "HSE06-D3(BJ)": -0.41, "rev-vdW-DF2": -1.35, "RPBE": -1.97, "ωB97M-V on a cluster": null}, "agreement": "The slab's 3 methods with dispersion agree on the sign, and span 0.94 eV, or 94% of r²SCAN+rVV10's value. RPBE, without dispersion, has the same sign as r²SCAN+rVV10.", "zero_point_term_to_add_eV": {"r²SCAN+rVV10": 0.0}}, {"quantity": "reaction energy to the lowest product found", "definition": "The same equation's energy, to the lowest product of a separate search over sites and conformers, which a learned potential proposed and DFT relaxed. No path to that product was calculated. This case's series take this value. Its route or site: directly. In it Ge46 is bonded to Ge40, Ge39 and Ge37. r²SCAN+rVV10 chose that product, and in rev-vdW-DF2 and RPBE the record's other one is lower.", "eV": {"r²SCAN+rVV10": -1.05, "HSE06-D3(BJ)": -0.65, "rev-vdW-DF2": -1.06, "RPBE": -1.69, "ωB97M-V on a cluster": -0.69}, "agreement": "The slab's 3 methods with dispersion agree on the sign, and span 0.41 eV, or 39% of r²SCAN+rVV10's value. RPBE, without dispersion, has the same sign as r²SCAN+rVV10."}, {"quantity": "reaction energy before anything leaves", "definition": "The energy of the path's end less that of the reactants apart.", "eV": {"r²SCAN+rVV10": -1.32, "HSE06-D3(BJ)": -0.97, "rev-vdW-DF2": -1.66, "RPBE": -1.74, "ωB97M-V on a cluster": null}, "agreement": "The slab's 3 methods with dispersion agree on the sign, and span 0.69 eV, or 52% of r²SCAN+rVV10's value. RPBE, without dispersion, has the same sign as r²SCAN+rVV10.", "zero_point_term_to_add_eV": {"r²SCAN+rVV10": 0.01}}, {"quantity": "desorption energy of what leaves", "definition": "The energy of the products apart less that of the path's end. It includes the surface's relaxation afterwards, and no barrier to it was searched for.", "eV": {"r²SCAN+rVV10": 0.32, "HSE06-D3(BJ)": 0.56, "rev-vdW-DF2": 0.31, "RPBE": -0.22, "ωB97M-V on a cluster": null}, "agreement": "The slab's 3 methods with dispersion agree on the sign, and span 0.25 eV, or 78% of r²SCAN+rVV10's value. RPBE, without dispersion, has the opposite sign to r²SCAN+rVV10.", "zero_point_term_to_add_eV": {"r²SCAN+rVV10": 0.0}}], "notes": ["In the potential, 1 of the 11 paths that were found reached the product with no saddle.", "HSE06-D3(BJ)'s values, and those on a cluster that build on them, are less sure, since the program warned of the path's start and the saddle (gap may close, unstable filling).", "ωB97M-V on a cluster gave no energy for the saddle, the path's end and the surface after the step. A closed shell or a doublet on the cluster can't stand for the slab's spin."], "states": {"about": "All of these are r²SCAN+rVV10's, unless a key names another method. An atom's number is its place in the cell, and a bonded neighbour is any atom within about 1.3 times the sum of the covalent radii, which at a saddle can be a mere contact. Energies count from the surface before the step, with any arriving gas far away. An imaginary wavenumber is from DFT's curvature along a direction that the optimiser's model gave, so its size is a lower limit. Bader's charges are left out where their basins were doubtful, and on a slab with covalent bonds between like atoms, where their signs can mislead. Löwdin's are on another scale, and are too positive by the electrons that their orbitals miss, as their mean shows. Atoms' moments are Hirshfeld's. A slab's gap and edges are those of the whole thin slab at its k-points, surface states and underside included, so they aren't the material's own. Those points omit Γ, so they can overstate even the slab's gap, and serve only to compare states. Where a molecule has no bound empty level, its LUMO is a state of its box. The dipole is the whole cell's, and is positive where its positive end is on top.", "in_order": [{"state": "the surface before the step", "is": "a minimum", "lengths_Å": {"Si72–Ge46": 2.39}, "bonded_neighbours_Å": {"Ge46": "Si72 2.39, Ge39 2.45, Ge40 2.45, Ge37 2.45", "Si72": "Br74 2.22, Br75 2.22, Br73 2.22, Ge46 2.39"}, "loewdin_charges_e": {"Ge46": -0.03, "Si72": 0.71, "mean of all atoms": 0.03}, "gap_eV": {"r²SCAN+rVV10": 1.49, "HSE06-D3(BJ)": 1.83}, "band_edges_from_the_vacuum_eV": {"r²SCAN+rVV10": {"highest_filled": -4.96, "lowest_empty": -3.47}, "HSE06-D3(BJ)": {"highest_filled": -5.15, "lowest_empty": -3.32}}, "dipole_e_Å": -0.18}, {"state": "the arriving gas", "is": "an atom of Br", "bonded_neighbours_Å": {"Br76": "none"}, "loewdin_charges_e": {"Br76": 0.01, "mean of all atoms": 0.01}, "moments_muB": {"molecule": 1.0, "Br76": 1.0}}, {"state": "the path's start", "is": "a minimum", "energy_eV": -0.38, "lengths_Å": {"Si72–Br76": 3.91, "Si72–Ge46": 2.39}, "bonded_neighbours_Å": {"Ge46": "Si72 2.39, Ge40 2.45, Ge39 2.45, Ge37 2.45", "Si72": "Br75 2.21, Br73 2.21, Br74 2.22, Ge46 2.39", "Br76": "none"}, "loewdin_charges_e": {"Ge46": -0.03, "Si72": 0.72, "Br76": -0.26, "mean of all atoms": 0.03}, "moments_muB": {"cell": 1.0, "Br76": 0.7}, "gap_eV": {"r²SCAN+rVV10": 0.01, "HSE06-D3(BJ)": 0.02}, "dipole_e_Å": -1.01}, {"state": "the saddle", "is": "a saddle", "energy_eV": -0.22, "lengths_Å": {"Si72–Br76": 3.11, "Si72–Ge46": 2.42}, "angles_deg": {"Ge46–Si72–Br76": 175}, "imaginary_wavenumber_per_cm": 115, "bonded_neighbours_Å": {"Ge46": "Si72 2.42, Ge37 2.45, Ge40 2.46, Ge39 2.46", "Si72": "Br75 2.21, Br73 2.21, Br74 2.22, Ge46 2.42", "Br76": "none"}, "loewdin_charges_e": {"Ge46": -0.02, "Si72": 0.74, "Br76": -0.36, "mean of all atoms": 0.03}, "moments_muB": {"cell": 0.01, "Br76": 0.45}, "gap_eV": {"r²SCAN+rVV10": 0.0, "HSE06-D3(BJ)": 0.0}, "dipole_e_Å": -1.22}, {"state": "the path's end", "is": "a minimum", "energy_eV": -1.32, "lengths_Å": {"Si72–Br76": 2.19, "Si72–Ge46": 4.07}, "bonded_neighbours_Å": {"Ge46": "Ge37 2.49, Ge39 2.51, Ge40 2.51", "Si72": "Br76 2.19, Br74 2.20, Br73 2.20, Br75 2.20", "Br76": "Si72 2.19"}, "loewdin_charges_e": {"Ge46": -0.12, "Si72": 0.9, "Br76": -0.14, "mean of all atoms": 0.03}, "gap_eV": {"r²SCAN+rVV10": 0.0, "HSE06-D3(BJ)": 0.0}, "dipole_e_Å": -0.21}, {"state": "the surface after the step", "is": "a minimum", "bonded_neighbours_Å": {"Ge46": "Ge37 2.49, Ge40 2.52, Ge39 2.52"}, "loewdin_charges_e": {"Ge46": -0.1, "mean of all atoms": 0.03}, "gap_eV": {"r²SCAN+rVV10": 0.0, "HSE06-D3(BJ)": 0.0}, "dipole_e_Å": -0.22}, {"state": "the leaving gas", "is": "a molecule of SiBr₄", "lengths_Å": {"Si72–Br76": 2.19}, "bonded_neighbours_Å": {"Si72": "Br73 2.19, Br76 2.19, Br74 2.19, Br75 2.19", "Br76": "Si72 2.19"}, "loewdin_charges_e": {"Si72": 0.9, "Br76": -0.14, "mean of all atoms": 0.07}, "homo_lumo_gap_eV": {"r²SCAN+rVV10": 5.37, "HSE06-D3(BJ)": 6.11}}]}, "structures": {"about": "Positions in Å of the reacting groups and the atoms that hold them, with the vacuum along +z. The minima and saddles are r²SCAN+rVV10's. The slab is periodic in its plane, so two bonded atoms may be printed a cell apart.", "the path's start": "Ge37 2.00 8.08 14.09; Ge39 4.01 4.60 14.09; Ge40 6.02 8.08 14.09; Ge46 4.01 6.92 14.88; Si72 3.99 6.93 17.27; Br73 2.21 5.89 18.04; Br74 5.80 5.89 18.04; Br75 4.00 9.00 18.05; Br76 4.81 6.44 21.07", "the saddle": "Ge37 2.02 8.07 14.12; Ge39 4.01 4.63 14.12; Ge40 6.00 8.07 14.12; Ge46 4.01 6.92 15.00; Si72 4.01 6.92 17.42; Br73 2.13 5.84 17.87; Br74 5.91 5.83 17.84; Br75 4.00 9.08 17.88; Br76 4.26 6.77 20.52", "the path's end": "Ge37 2.14 8.00 14.10; Ge39 4.02 4.75 14.10; Ge40 5.89 8.00 14.10; Ge46 4.00 6.93 15.35; Si72 4.07 6.89 19.42; Br73 2.25 5.86 18.74; Br74 5.85 5.85 18.66; Br75 4.07 8.97 18.72; Br76 4.13 6.87 21.62"}, "notes_on_the_results": {"doubts": ["One of the potential's lowest adsorbed complexes reacted as DFT relaxed it, by this step or another, so there may be a way with no barrier.", "In the saddle, the path's end and the surface after the step the total moment doesn't fit the number of electrons, since levels are partly filled over the k-points. That is no true spin state of one reacting site.", "In the path's start the gas has no covalent bond to the surface, but has taken 0.3 of an electron from it by Bader's charges, and the gap is only 0.01 eV. Semilocal DFT favours such a transfer, so that state is probably too low."]}, "run_times": ["relaxations with the learned potential PET-MAD and D3(BJ) (75 atoms): 39 s on 8 vCPUs (Intel Xeon).", "r²SCAN+rVV10 relaxation, with the learned potential PET-MAD choosing the steps, 8 runs (71 to 76 atoms): 75 to 12,668 s each on 16 vCPUs (AMD EPYC, AMD EPYC 9755, Intel Xeon, Intel Xeon 6975P-C).", "r²SCAN+rVV10 single point, with a search for lower electronic states, 11 runs (71 to 76 atoms): 153 to 1,056 s each on 16 vCPUs (AMD EPYC, AMD EPYC 9755, Intel Xeon, Intel Xeon 6975P-C).", "search for the step's paths with the learned potential PET-MAD and D3(BJ) (76 atoms): 678 s on 16 vCPUs (AMD EPYC).", "starts for a second search with the learned potential PET-MAD and D3(BJ) (76 atoms): 138 s on 8 vCPUs (AMD EPYC).", "searches for saddles and their ends with a learned potential, and not DFT (76 atoms): 52 s on one shared H100.", "single points on a second search's paths with the learned potential PET-MAD and D3(BJ) (76 atoms): 43 s on 4 vCPUs (AMD EPYC).", "r²SCAN+rVV10 relaxation of a molecule in the DFT code, with the learned potential PET-MAD choosing the steps, 3 runs (1 to 5 atoms): 17 to 67 s each on 8 vCPUs (AMD EPYC, AMD EPYC 9755).", "r²SCAN+rVV10 single point of a molecule in the DFT code, with a search for lower electronic states, 3 runs (1 to 5 atoms): 17 to 63 s each on 8 vCPUs (AMD EPYC, AMD EPYC 9755).", "r²SCAN+rVV10 search for saddles and their ends in the DFT code, with the learned potential PET-MAD choosing the steps (76 atoms): 8,183 s on 16 vCPUs (Intel Xeon).", "search for the lowest product with the learned potential PET-MAD and D3(BJ) (76 atoms): 73 s on 16 vCPUs (AMD EPYC).", "first guesses at the step's saddles with the learned potential PET-MAD and D3(BJ) (76 atoms): 104 s on 16 vCPUs (AMD EPYC).", "relaxations with a learned potential, and not DFT (71 atoms): 6 s on one shared H100.", "checks of the proposed structures with the learned potential PET-MAD and D3(BJ) (76 atoms): 29 s on 8 vCPUs (AMD EPYC).", "rev-vdW-DF2 single point, with a search for lower electronic states, 2 runs (71 to 75 atoms): 70 to 239 s each on 16 vCPUs (AMD EPYC, AMD EPYC 9755).", "RPBE single point, with a search for lower electronic states, 2 runs (71 to 75 atoms): 58 to 217 s each on 16 vCPUs (AMD EPYC, AMD EPYC 9755).", "HSE06-D3(BJ) single point, with a search for lower electronic states, 2 runs (71 to 75 atoms): 22 to 24 s each on one H100.", "rev-vdW-DF2 single point of a molecule in the DFT code, with a search for lower electronic states, 2 runs (1 to 5 atoms): 23 to 55 s each on 8 vCPUs (AMD EPYC).", "RPBE single point of a molecule in the DFT code, with a search for lower electronic states, 2 runs (1 to 5 atoms): 12 to 26 s each on 8 vCPUs (AMD EPYC).", "HSE06-D3(BJ) single point of a molecule in the DFT code, with a search for lower electronic states, 2 runs (1 to 5 atoms): 13 to 24 s each on 8 vCPUs (AMD EPYC).", "rev-vdW-DF2 single points on 4 structures in the DFT code, with a search for lower electronic states (76 atoms): 1,276 s on 16 vCPUs (AMD EPYC 9755).", "RPBE single points on 4 structures in the DFT code, with a search for lower electronic states (76 atoms): 1,111 s on 16 vCPUs (AMD EPYC 9755).", "HSE06-D3(BJ) single points on 4 structures in the DFT code, with a search for lower electronic states (76 atoms): 211 s on one H100.", "r²SCAN+rVV10 force constants by finite differences in the DFT code, 5 runs (71 to 76 atoms): 892 to 3,046 s each on 16 vCPUs (AMD EPYC 9755, Intel Xeon, Intel Xeon 6975P-C).", "r²SCAN+rVV10 force constants by finite differences in the DFT code, 2 runs (1 to 5 atoms): 54 to 67 s each on 8 vCPUs (AMD EPYC).", "search for open lines to the bond with the learned potential PET-MAD and D3(BJ) (76 atoms): 550 s on 16 vCPUs (AMD EPYC).", "r²SCAN+rVV10 search for a direct attack in the DFT code, with the learned potential PET-MAD choosing the steps, 5 runs (76 atoms): 7,677 to 13,828 s each on 16 vCPUs (AMD EPYC 9755, Intel Xeon 6975P-C, Intel Xeon Platinum 8375C).", "single points of a molecule or a capped cluster in HSE06-D3(BJ), ωB97M-V, r²SCAN+rVV10, in a triple-zeta basis, in the DFT code, 5 runs (1 to 18 atoms): 3 to 261 s each on 8 vCPUs (AMD EPYC, AMD EPYC 9755)."]}